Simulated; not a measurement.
{"formula": "LaZnSb", "space_group": "P3m1", "property": "optical response and colour of a metal", "method": {"name": "r²SCAN+rVV10", "program": "dft", "known_error": "In our tests on 21 metals, its reflectance near 633 nm missed the measured one by 4 percentage points in the median, but by 19 to 28 in copper, TiN and AuAl₂, and in an earlier test by 38 in VN."}, "notes": ["The spectrum is that of independent particles, without local fields or spin–orbit coupling. The free electrons' damping isn't calculated, but taken as 0.1 eV. The transitions between bands are smeared by 0.1 eV, and their lifetimes, which would smooth peaks and dips, are left out.", "A reflectance is a flat surface's at normal incidence, and the colour is that of its mirror reflection in daylight. They and ε are means over polarisations. The film is free-standing and has that mean ε, and the sunlight is AM1.5G. The sphere is far smaller than the wavelength, and a value for a range is a mean over photon energy. The dip is the lowest clear local minimum from 390 to 750 nm, and its place is only rough.", "r²SCAN+rVV10 misplaces the f levels of La, so the transitions from or to them are unreliable."], "caution": "Some of these results are doubtful; see the notes after them.", "structure": {"cell": {"a": 4.454, "c": 4.571}, "sites": [["La", "1a", 0, 0, 0], ["Zn", "1b", "1/3", "2/3", 0.3517], ["Sb", "1c", "2/3", "1/3", 0.5347]], "relaxed_in": "r²SCAN+rVV10", "starting_structure": "a calculated one from the Alexandria database"}, "values": {"unscreened_plasma_energy_of_free_electrons_eV": null, "polarisation_of_plasmon_and_onset": "none, as they are those of the mean ε", "lowest_plasmon_eV": null, "interband_onset_eV": null, "reflectance_percent": {"450 nm": 41, "550 nm": 43, "633 nm": 48, "650 nm": 49}, "permittivity_at_633_nm": {"ε1": 4.4, "ε2": 18}, "dip_in_reflectance": {"wavelength_nm": 450, "reflectance_percent": 41}, "interband_ε2": {"0.5 eV": 14, "0.75 eV": 14, "1 eV": 18, "1.25 eV": 33, "1.5 eV": 25, "2 eV": 17, "3 eV": 14, "5 eV": 10}, "colour_CIELAB": {"L*": 72, "a*": 2, "b*": 3, "C*": 3}, "sunlight_absorbed_by_an_opaque_piece_percent": 51, "daylight_through_a_10_nm_film_percent": 30, "width_of_hyperbolic_range_eV": 0.0, "absorption_of_a_small_sphere_in_water_um2_per_um3": {"400 to 700 nm": 13, "700 to 1350 nm": 4.0}, "mean_interband_ε2_from_800_to_2500_nm": 22}, "ground_state": {"method": "r²SCAN+rVV10", "program": "dft", "energy_above_hull_meV_per_atom": 123, "magnetic_order": "none"}, "notes_on_the_results": {"notes": ["In this method it is a semimetal, whose few free carriers depend on how the Fermi level is smeared. Their plasma energy comes out about 0.8 eV (1.0 across c and 0.4 along c), which is too rough to count as a value, and the plasmon gets none either.", "Up to 8 eV, the mean ε₂ of the transitions between bands has local peaks of 33 at 1.2 eV and 17 at 3.3 eV. It is already over 1 at 0.3 eV, the lowest energy that is looked at, so no onset is given.", "At 633 nm, depending on the polarisation, it reflects 46% across c and 51% along c, a contrast of 5 points.", "The absorption of a small sphere of it in water has no strong, clear peak between 0.5 and 5 eV, but rises to 50 μm² per μm³ by 5 eV. The sphere's plasmon needs ε₁ near −3.5 and a small ε₂.", "From 3.70 eV to 4.04 eV, ε₁ is negative for one polarisation and positive for another, and that is the widest of several such stretches. But to count as hyperbolic it has to be larger in size than ε₂ in both, and no such range is 0.05 eV wide. Within that stretch it comes nearest at 3.89 eV, where ε is −2.2 + 16i across c and 2.1 + 15i along c.", "The remaining notes are on the crystal's structure and ground state.", "The ground state's bands, in r²SCAN+rVV10, touch or overlap only slightly, and that functional can close a real gap."]}, "run_times": {"this_property": ["r²SCAN+rVV10 single point with independent-particle optics (3 atoms, 900 k-points, 450-point k-mesh for the optics, 55 bands, k·p interpolation between the k-points): 71 s on 4 vCPUs (Intel Xeon)."]}}